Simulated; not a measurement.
{"formula": "LiGeTaO5", "space_group": "C2/c", "property": "infrared spectrum", "method": {"name": "r²SCAN, from the harmonic vibrations at Γ and the Born charges", "program": "dft", "known_error": "In our tests of r²SCAN on 200 measured infrared and Raman lines of 41 crystals, half of the frequencies were within 1.6% and nine in ten within 7%, soft ones worst, but no intensity was compared with a measurement."}, "notes": ["By symmetry, the optical modes are 9Ag + 12Bg, seen in Raman spectra alone; and 11Au + 13Bu, seen in infrared spectra alone.", "Only a few kinds of bond are examined in naming a mode's motion, so it may also stretch others.", "The lines are at their harmonic, transverse frequencies, and a negative one is imaginary. Stability away from Γ wasn't calculated. Intensities are areas, averaged over directions and for a mole of the formula as it's written. A relative one has the largest as 100, and is null where symmetry forbids the line. Brackets give the direction of the field that is absorbed. Only the main shares of the kinetic energy are given.", "The values leave out spin–orbit coupling.", "The remaining notes are on the crystal's structure and ground state.", "In a wide-gap oxide of Ti, V, Nb, Ta, Mo or W, the gap in r²SCAN is typically 0 to 15% below the measured edge of absorption, by our tests."], "caution": "Some of these results are doubtful; see the notes after them.", "values": {"infrared_active_lines": 24, "strongest_line_cm-1": null, "as_calculated_for_the_unstable_structure": {"strongest_line_cm-1": 543, "its_intensity_km_per_mol": 2029, "total_intensity_km_per_mol": 9535, "highest_polar_longitudinal_frequency_cm-1": 917, "lines": [{"frequency_cm-1": -134, "symmetry": "Bu (⊥ b)", "relative_intensity": 8, "raman_active": false, "kinetic_energy": "Li 70%"}, {"frequency_cm-1": -97, "symmetry": "Bg", "relative_intensity": null, "raman_active": true, "kinetic_energy": "Li 79%, O 19%"}, {"frequency_cm-1": 64, "symmetry": "Bg", "relative_intensity": null, "raman_active": true, "kinetic_energy": "O 62%, Ge 32%"}, {"frequency_cm-1": 91, "symmetry": "Bu (⊥ b)", "relative_intensity": 10, "raman_active": false, "kinetic_energy": "Ta 55%, O 17%, Ge 17%"}, {"frequency_cm-1": 127, "symmetry": "Au (∥ b)", "relative_intensity": 2, "raman_active": false, "kinetic_energy": "Ta 68%, O 28%"}, {"frequency_cm-1": 130, "symmetry": "Bu (⊥ b)", "relative_intensity": 14, "raman_active": false, "kinetic_energy": "Ta 56%, O 32%"}, {"frequency_cm-1": 152, "symmetry": "Bg", "relative_intensity": null, "raman_active": true, "kinetic_energy": "O 49%, Ge 35%, Li 15%", "motion": "shifts GeO₄ groups"}, {"frequency_cm-1": 168, "symmetry": "Ag", "relative_intensity": null, "raman_active": true, "kinetic_energy": "O 80%, Ge 19%", "motion": "turns GeO₄ groups"}, {"frequency_cm-1": 187, "symmetry": "Au (∥ b)", "relative_intensity": 0, "raman_active": false, "kinetic_energy": "Ta 56%, O 42%"}, {"frequency_cm-1": 195, "symmetry": "Bu (⊥ b)", "relative_intensity": 2, "raman_active": false, "kinetic_energy": "O 59%, Ta 19%"}, {"frequency_cm-1": 200, "symmetry": "Bg", "relative_intensity": null, "raman_active": true, "kinetic_energy": "O 73%, Ge 27%"}, {"frequency_cm-1": 218, "symmetry": "Au (∥ b)", "relative_intensity": 3, "raman_active": false, "kinetic_energy": "O 71%, Ta 17%", "motion": "turns GeO₄ groups"}, {"frequency_cm-1": 232, "symmetry": "Bu (⊥ b)", "relative_intensity": 38, "raman_active": false, "kinetic_energy": "O 72%", "motion": "bends GeO₄ groups"}, {"frequency_cm-1": 239, "symmetry": "Ag", "relative_intensity": null, "raman_active": true, "kinetic_energy": "O 57%, Ge 41%"}, {"frequency_cm-1": 257, "symmetry": "Bu (⊥ b)", "relative_intensity": 31, "raman_active": false, "kinetic_energy": "O 74%"}, {"frequency_cm-1": 262, "symmetry": "Au (∥ b)", "relative_intensity": 2, "raman_active": false, "kinetic_energy": "Ta 39%, O 35%, Ge 24%"}, {"frequency_cm-1": 272, "symmetry": "Bu (⊥ b)", "relative_intensity": 17, "raman_active": false, "kinetic_energy": "Li 59%, O 39%"}, {"frequency_cm-1": 297, "symmetry": "Bg", "relative_intensity": null, "raman_active": true, "kinetic_energy": "Li 77%, Ge 16%"}, {"frequency_cm-1": 303, "symmetry": "Ag", "relative_intensity": null, "raman_active": true, "kinetic_energy": "O 93%", "motion": "bends GeO₄ groups"}, {"frequency_cm-1": 310, "symmetry": "Au (∥ b)", "relative_intensity": 3, "raman_active": false, "kinetic_energy": "O 77%, Ta 21%", "motion": "bends GeO₄ groups"}, {"frequency_cm-1": 316, "symmetry": "Bu (⊥ b)", "relative_intensity": 1, "raman_active": false, "kinetic_energy": "O 40%, Ge 22%, Li 20%"}, {"frequency_cm-1": 334, "symmetry": "Bg", "relative_intensity": null, "raman_active": true, "kinetic_energy": "O 45%, Ge 42%"}, {"frequency_cm-1": 337, "symmetry": "Ag", "relative_intensity": null, "raman_active": true, "kinetic_energy": "O 94%"}, {"frequency_cm-1": 371, "symmetry": "Au (∥ b)", "relative_intensity": 33, "raman_active": false, "kinetic_energy": "O 89%", "motion": "bends GeO₄ groups"}, {"frequency_cm-1": 373, "symmetry": "Bg", "relative_intensity": null, "raman_active": true, "kinetic_energy": "O 95%"}, {"frequency_cm-1": 385, "symmetry": "Bu (⊥ b)", "relative_intensity": 9, "raman_active": false, "kinetic_energy": "O 76%, Ge 15%", "motion": "turns GeO₄ groups"}, {"frequency_cm-1": 410, "symmetry": "Au (∥ b)", "relative_intensity": 10, "raman_active": false, "kinetic_energy": "O 69%, Ta 31%"}, {"frequency_cm-1": 421, "symmetry": "Bg", "relative_intensity": null, "raman_active": true, "kinetic_energy": "O 99%"}, {"frequency_cm-1": 440, "symmetry": "Bu (⊥ b)", "relative_intensity": 19, "raman_active": false, "kinetic_energy": "O 55%, Ge 30%"}, {"frequency_cm-1": 456, "symmetry": "Ag", "relative_intensity": null, "raman_active": true, "kinetic_energy": "O 85%"}, {"frequency_cm-1": 481, "symmetry": "Bg", "relative_intensity": null, "raman_active": true, "kinetic_energy": "O 70%, Ge 24%", "motion": "bends GeO₄ groups"}, {"frequency_cm-1": 496, "symmetry": "Au (∥ b)", "relative_intensity": 5, "raman_active": false, "kinetic_energy": "O 68%", "motion": "bends GeO₄ groups"}, {"frequency_cm-1": 497, "symmetry": "Ag", "relative_intensity": null, "raman_active": true, "kinetic_energy": "O 72%, Li 19%", "motion": "bends GeO₄ groups"}, {"frequency_cm-1": 533, "symmetry": "Au (∥ b)", "relative_intensity": 7, "raman_active": false, "kinetic_energy": "Li 77%"}, {"frequency_cm-1": 535, "symmetry": "Ag", "relative_intensity": null, "raman_active": true, "kinetic_energy": "Li 65%, O 29%"}, {"frequency_cm-1": 543, "symmetry": "Bu (⊥ b)", "relative_intensity": 100, "raman_active": false, "kinetic_energy": "O 98%", "motion": "stretches Ta–O"}, {"frequency_cm-1": 710, "symmetry": "Bu (⊥ b)", "relative_intensity": 70, "raman_active": false, "kinetic_energy": "O 89%", "motion": "stretches Ge–O antisymmetrically"}, {"frequency_cm-1": 724, "symmetry": "Bg", "relative_intensity": null, "raman_active": true, "kinetic_energy": "O 95%", "motion": "stretches Ta–O"}, {"frequency_cm-1": 747, "symmetry": "Au (∥ b)", "relative_intensity": 62, "raman_active": false, "kinetic_energy": "O 88%", "motion": "stretches Ge–O antisymmetrically"}, {"frequency_cm-1": 751, "symmetry": "Bu (⊥ b)", "relative_intensity": 19, "raman_active": false, "kinetic_energy": "O 90%", "motion": "stretches Ge–O antisymmetrically"}, {"frequency_cm-1": 767, "symmetry": "Bg", "relative_intensity": null, "raman_active": true, "kinetic_energy": "O 91%", "motion": "stretches Ge–O antisymmetrically"}, {"frequency_cm-1": 792, "symmetry": "Ag", "relative_intensity": null, "raman_active": true, "kinetic_energy": "O 90%", "motion": "stretches Ge–O antisymmetrically"}, {"frequency_cm-1": 875, "symmetry": "Au (∥ b)", "relative_intensity": 3, "raman_active": false, "kinetic_energy": "O 98%", "motion": "stretches Ge–O symmetrically"}, {"frequency_cm-1": 930, "symmetry": "Ag", "relative_intensity": null, "raman_active": true, "kinetic_energy": "O 100%", "motion": "stretches Ge–O symmetrically"}, {"frequency_cm-1": 966, "symmetry": "Bg", "relative_intensity": null, "raman_active": true, "kinetic_energy": "O 96%", "motion": "stretches Ta–O"}]}}, "structure": {"cell": {"a": 7.599, "b": 8.104, "c": 7.492, "beta": 119.58}, "sites": [["Li", "4e", 0, 0.3078, 0.25], ["Ge", "4e", 0, 0.6388, 0.25], ["Ta", "4a", 0, 0, 0], ["O", "4e", 0, 0.0675, 0.25], ["O", "8f", -0.0013, 0.2381, 0.558], ["O", "8f", 0.1985, 0.4962, 0.3489]], "relaxed_in": "r²SCAN", "starting_structure": "a measured one from the Crystallography Open Database"}, "ground_state": {"method": "r²SCAN", "program": "dft", "energy_above_hull_meV_per_atom": 8, "magnetic_order": "none"}, "notes_on_the_results": {"notes": ["No line or strength counts as a value, since the structure is unstable.", "The Born charges, as means over directions and each element's atoms, are 1.14 for Li, 3.89 for Ge, 7.00 for Ta and −2.41 for O. A line's dipole needn't follow from the mean Born charges, since their principal values run from 5.50 to 8.56 for Ta and from −6.18 to −1.12 for O.", "An imaginary frequency means that in r²SCAN the crystal would distort along that vibration. Moving the atoms along the vibration at 134i cm⁻¹ would lower the space group to Cc."]}, "run_times": {"this_property": ["r²SCAN DFPT Γ-point phonons, permittivity and Born charges with their ground state (16 atoms, 45 k-points, further k-points of its own for the field's response): 64 s on 4 vCPUs (AMD EPYC 9R45)."]}}